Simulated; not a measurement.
{"formula": "AuSbTe", "space_group": "C2/c", "property": "lattice thermal conductivity", "of": {"temperature_K": 600}, "method": {"name": "the phonons' Boltzmann equation with three-phonon, four-phonon and isotope scattering, and wave-like tunnelling between branches, on forces from r²SCAN+rVV10", "program": "The DFT code, phono3py 4.13 and FourPhonon 1.3, with our own scripts for the force constants", "known_error": "In our test of r²SCAN near 300 K on 44 crystals that are bonded in three dimensions, it lay typically 13% above single crystals' measured values and 50% above polycrystals', and one in ten was off by a factor of 2."}, "notes": ["The crystal is taken as perfectly ordered, and any mixing of its elements on one kind of site, as in a solid solution, would usually lower the conductivity, and greatly if their masses differ widely.", "The conductivity is a mean over directions, for the perfect lattice as it is at 0 K, whether or not that survives to this temperature.", "The force constants were fitted to the forces in 118 randomly displaced supercells, with Born charges found by perturbation theory with r²SCAN.", "The strongest bonds set the cubic forces' share, which says little of a loosely held atom.", "The carriers' medians are weighted by the heat that each mode carries, and that of the free path needn't be the product of the other two. These medians follow whichever modes still carry the heat, so more scattering can raise them.", "The carriers' speed along a direction is only its part that way, and the figures that name no direction are of the mean.", "Branches are counted from the lowest at each wavevector.", "The phonons' mesh has 750 wavevectors, and a listed mode's share of the heat is that of all its equivalent wavevectors together. The modes nearest Γ also stand for the longer waves that the mesh misses, so their shares, and those of the lowest frequencies, depend on the mesh. The four-phonon rates are sampled at random, so the lifetime and share of a mode that is scattered mostly that way can be far off.", "Tunnelling between branches is in the conductivity, and is left out of the shares of the heat and of the medians.", "Wavevectors q are in the reciprocal axes of the conventional cell.", "The values leave out spin–orbit coupling.", "The remaining notes are on the crystal's structure and ground state.", "Without spin–orbit coupling, a narrow gap in r²SCAN+rVV10 of a compound of Sb, Te, Hg or Tl can be too wide as well as too narrow."], "structure": {"cell": {"a": 12.053, "b": 4.527, "c": 12.442, "beta": 106}, "sites": [["Au", "8f", 0.1282, 0.2249, 0.1273], ["Sb", "8f", 0.0296, 0.2185, 0.9045], ["Te", "8f", 0.1995, 0.1507, 0.3544]], "relaxed_in": "r²SCAN+rVV10", "starting_structure": "a calculated one from the Open Quantum Materials Database"}, "values": {"conductivity_W_per_m_K": 1.1, "conductivity_by_axis_W_per_m_K": {"a": 1.3, "b": 0.62, "c": 1.4}, "principal_conductivities_W_per_m_K": [0.62, 1.2, 1.6], "isotopically_pure_conductivity_W_per_m_K": 1.1, "conductivity_in_100_nm_grains_W_per_m_K": 0.88, "conductivity_by_axis_within_one_100_nm_grain_W_per_m_K": {"a": 1.0, "b": 0.51, "c": 1.0}, "frequency_below_which_heat_is_carried_in_100_nm_grains_cm-1": {"50%": 33, "90%": 59}, "percent_of_heat_by_the_lowest_three_branches_in_100_nm_grains": 58, "lattice_thermal_diffusivity_mm2_per_s": 0.75, "isochoric_heat_capacity_MJ_per_m3_K": 1.51, "heat_carriers": {"median_free_path_nm": 18, "median_speed_km_per_s": 1.4, "median_lifetime_ps": 12, "percent_of_heat_capacity_that_carries_half_the_heat": 1.3}, "heat_carriers_along_the_best_direction": {"median_speed_km_per_s": 1.1, "median_lifetime_ps": 12, "percent_of_heat_capacity_that_carries_half_the_heat": 0.8}, "heat_carriers_along_the_worst_direction": {"median_speed_km_per_s": 0.84, "median_lifetime_ps": 10, "percent_of_heat_capacity_that_carries_half_the_heat": 0.77}, "frequency_below_which_heat_is_carried_cm-1": {"50%": 28, "90%": 54}, "percent_of_heat_by_frequency_cm-1": {"0 to 10": 8, "10 to 20": 24, "20 to 30": 21, "30 to 40": 19, "40 to 50": 14, "50 to 60": 6, "60 to 70": 4, "over 70": 4}, "percent_of_heat_by_branch": {"1": 24, "2": 24, "3": 17, "4": 9, "5": 8, "6": 4, "7 to 36": 13}, "modes_that_carry_the_most_heat": [{"branch": 1, "at": "q = (1/5, 0, 0)", "equivalent_wavevectors": 2, "frequency_cm-1": 10, "speed_km_per_s": 2.1, "lifetime_ps": 96, "percent_of_heat": 2.6}, {"branch": 2, "at": "q = (0, 0, 1/5)", "equivalent_wavevectors": 2, "frequency_cm-1": 8, "speed_km_per_s": 1.5, "lifetime_ps": 200, "percent_of_heat": 2.6}, {"branch": 2, "at": "q = (1/5, 1/15, 0)", "equivalent_wavevectors": 4, "frequency_cm-1": 12, "speed_km_per_s": 1.9, "lifetime_ps": 66, "percent_of_heat": 2.3}, {"branch": 3, "at": "q = (1/5, 0, −1/5)", "equivalent_wavevectors": 2, "frequency_cm-1": 19, "speed_km_per_s": 2.7, "lifetime_ps": 41, "percent_of_heat": 1.9}, {"branch": 3, "at": "q = (1/5, 0, 0)", "equivalent_wavevectors": 2, "frequency_cm-1": 17, "speed_km_per_s": 2.9, "lifetime_ps": 30, "percent_of_heat": 1.6}, {"branch": 3, "at": "q = (0, 1/15, 1/5)", "equivalent_wavevectors": 4, "frequency_cm-1": 21, "speed_km_per_s": 2.9, "lifetime_ps": 16, "percent_of_heat": 1.3}, {"branch": 1, "at": "q = (0, 0, 1/5)", "equivalent_wavevectors": 2, "frequency_cm-1": 8, "speed_km_per_s": 1.4, "lifetime_ps": 100, "percent_of_heat": 1.3}, {"branch": 1, "at": "q = (1/5, 1/15, 0)", "equivalent_wavevectors": 4, "frequency_cm-1": 10, "speed_km_per_s": 1.4, "lifetime_ps": 57, "percent_of_heat": 1.2}], "heat_capacity_weighted_anharmonic_linewidth_percent_of_frequency": 3.0, "that_linewidth_without_four_phonon_scattering_percent": 1.5, "cubic_forces_at_classical_thermal_displacements_percent_of_harmonic": 29, "four_phonon_percent_of_heat_carrying_phonons_scattering": 20, "tunnelling_percent_of_conductivity": 8}, "ground_state": {"method": "r²SCAN+rVV10", "program": "dft", "energy_above_hull_meV_per_atom": 0, "magnetic_order": "none"}, "notes_on_the_results": {"notes": ["The direction of the lowest principal value lies along b.", "The conductivity would be 28% higher without four-phonon scattering, and unchanged in the relaxation-time approximation.", "Our own correction for the longest sound waves, which phono3py's mesh samples poorly, gives 10% of the conductivity.", "The grains' walls are taken to scatter every phonon. The conductivity in grains includes 0.10 W/(m K) of tunnelling, which was calculated again with the walls' scattering added to the modes' widths. The values by axis within one grain include tunnelling.", "Tunnelling isn't calculated again for the mean values without four-phonon scattering and with one isotope of each element, but is held at 0.09 W/(m K).", "By the fitted force constants, the lowest optical mode at Γ is 38 cm⁻¹, moving the atoms mostly along b, with 46% of its kinetic energy on Au, 36% on Sb and 18% on Te; and the lowest mode of the waves that double the cell, at q = (0, 0, 1/2), is 20 cm⁻¹, moving the atoms mostly along b, with 44% of its kinetic energy on Au, 29% on Te and 27% on Sb. Under 40 cm⁻¹ the fit can be off by tens of cm⁻¹, and can hide a weak instability. A mode can be low because its atoms are heavy, so these shares needn't show which atom is held most loosely.", "A separate calculation of its harmonic spectrum, by frozen waves, found no imaginary mode at its own wavevectors."]}, "run_times": {"this_property": ["Drawing of randomly displaced supercells: 2 s on 4 vCPUs (AMD EPYC).", "r²SCAN+rVV10 single point, 122 runs: from 19 s (36 atoms, 18 k-points) to 89 s (60 atoms, 16 k-points) on 16 vCPUs (AMD EPYC), summing to 78 min.", "r²SCAN DFPT permittivity and Born charges with their ground state (12 atoms, 120 k-points, 300-point k-mesh for the density and further k-points of its own for the field's response): 5.3 min on 16 vCPUs (AMD EPYC).", "phono3py and FourPhonon, phonon Boltzmann transport with three-phonon scattering and randomly sampled four-phonon processes, after a fit of force constants to given forces (12 atoms, 750 three-phonon q-points): 8.2 min on 16 vCPUs (AMD EPYC).", "Together these used 24 vCPU-hours."]}}